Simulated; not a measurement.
{"formula": "Ga2Se3", "space_group": "I4_1md", "property": "Seebeck coefficient against doping and temperature", "of": {"carriers": "electrons"}, "method": {"name": "Boltzmann equation at a constant relaxation time, on HSE06's bands with spin–orbit coupling, as our own script fitted them to its levels and r²SCAN's", "program": "The DFT code and BoltzTraP2 26.3.1", "known_error": "In our only tests with gaps over 1 eV in r²SCAN, on three oxides and TiCoSb, whose gaps reach 2.2 eV, it fell short of all 14 measured coefficients, typically by a third."}, "notes": ["BoltzTraP2 interpolated the bands from 136 k-points that symmetry leaves distinct, and misses further points near the edges by about 1 meV.", "Each mass is that of one parabolic band with as many electrons and the same conductivity or Seebeck coefficient.", "The values without an axis are for grains of all orientations side by side.", "While one sign of carrier conducts, the coefficient depends on how the relaxation time changes with energy, and not on its length. The second set of values has scattering in proportion to the density of states, which in doped crystals missed measurements by more, nearly always falling short, and sometimes had the wrong sign.", "The highest power factor is sought among the dopings of 10¹⁷ to 10²¹ per cm³ that give the coefficient the carriers' own sign, and leave the Fermi level within 0.5 eV of the gap.", "Doping only moves the Fermi level in the static crystal's bands, which is crude at 10²¹ per cm³. Phonon drag and polarons are left out, and whether the crystal can be so doped or so heated isn't calculated.", "The remaining notes are on the crystal's structure and ground state.", "The gap in r²SCAN+rVV10 is typically 20 to 30% too narrow, by our tests."], "caution": "The crystal's structure or ground state is in some doubt; see the notes after the results.", "structure": {"cell": {"a": 7.072, "c": 10.95}, "sites": [["Ga", "8b", 0, 0.2328, 0], ["Se", "4a", 0, 0, 0.6212], ["Se", "8b", 0, 0.2454, 0.22]], "relaxed_in": "r²SCAN+rVV10", "starting_structure": "a calculated one from the Open Quantum Materials Database"}, "values": {"net_doping_per_cm3": [1e+18, 1e+19, 1e+20, 1e+21], "seebeck_coefficient_microvolt_per_K": {"300 K": [-493, -302, -134, -47], "600 K": [-602, -405, -218, -83], "900 K": [-665, -467, -274, -112]}, "seebeck_coefficient_with_scattering_by_density_of_states_microvolt_per_K": {"300 K": [-341, -168, -78, 6], "600 K": [-494, -301, -135, -15], "900 K": [-570, -373, -187, -43]}, "seebeck_coefficient_by_axis_microvolt_per_K": {"a": {"300 K": [-494, -304, -135, -47], "600 K": [-603, -406, -219, -86], "900 K": [-668, -470, -277, -116]}, "c": {"300 K": [-489, -298, -131, -46], "600 K": [-598, -401, -214, -75], "900 K": [-658, -460, -267, -100]}}, "conductivity_over_relaxation_time_1e18_per_ohm_m_s": {"300 K": [0.076, 0.74, 6.8, 46], "600 K": [0.062, 0.62, 5.9, 42], "900 K": [0.052, 0.52, 5.0, 38]}, "conductivity_over_relaxation_time_by_axis_1e18_per_ohm_m_s": {"a": {"300 K": [0.078, 0.77, 7.1, 48], "600 K": [0.066, 0.65, 6.2, 45], "900 K": [0.055, 0.55, 5.3, 41]}, "c": {"300 K": [0.07, 0.68, 6.1, 41], "600 K": [0.056, 0.56, 5.3, 36], "900 K": [0.046, 0.45, 4.3, 32]}}, "fermi_level_above_the_conduction_band_bottom_eV": {"300 K": [-0.06, 0.0, 0.08, 0.27], "600 K": [-0.21, -0.09, 0.04, 0.25], "900 K": [-0.39, -0.21, -0.02, 0.22]}, "conductivity_mass_in_electron_masses": {"300 K": [0.37, 0.38, 0.42, 0.61], "600 K": [0.45, 0.45, 0.48, 0.67], "900 K": [0.54, 0.55, 0.57, 0.75]}, "seebeck_mass_in_electron_masses": {"300 K": [0.99, 1.0, 1.1, 1.6], "600 K": [1.2, 1.2, 1.2, 1.4], "900 K": [1.3, 1.3, 1.3, 1.4]}, "highest_power_factor_over_relaxation_time_1e10_W_per_m_K2_s": {"300 K": 12, "600 K": 33, "900 K": 52}, "doping_at_that_power_factor_per_cm3": {"300 K": 9e+19, "600 K": 3e+20, "900 K": 5e+20}, "seebeck_coefficient_at_that_power_factor_microvolt_per_K": {"300 K": -139, "600 K": -135, "900 K": -158}, "gap_of_these_bands_eV": 2.71}, "ground_state": {"method": "r²SCAN+rVV10", "program": "dft", "energy_above_hull_meV_per_atom": 27, "magnetic_order": "none"}, "notes_on_the_results": {"notes": ["The bands are r²SCAN's, corrected by a fit to HSE06's own levels at 35 k-points. Near the edges the fit misses a point that is left out of it by about 4 meV, on average.", "The bands have a gap of 2.71 eV, against a gap of 2.22 eV in r²SCAN with spin–orbit coupling.", "Within 0.3 eV of their bottom, the conduction bands have minima at Γ (one valley), at the zone-boundary point k = (0.5, 0, 0.5) (4 valleys, 0.03 eV higher), at a point near k = (0.08, 0.08, 0) (4 valleys, in one spin–orbit branch, 0.24 eV higher) and at Γ (one valley, 0.28 eV higher). Here k is in the reciprocal axes of the conventional cell. Valleys with a barrier of under 15 meV between them count as one. Where the coupling parts the spins, a valley that is named for a point may lie beside it.", "The remaining notes are on the crystal's structure and ground state.", "The crystal lies 27 meV per atom above another structure of this formula, a measured one (COD 2020137) in space group Cc."]}, "run_times": {"this_property": ["r²SCAN single point, 2 runs (10 atoms): 11 s (75 k-points) and 15 s (144 k-points) on 4 vCPUs (AMD EPYC).", "r²SCAN single point with band energies, 2 runs (10 atoms, 75 k-points): 15 s (bands at 18 k-points) and 20 s (bands at 42 k-points) on 4 vCPUs (AMD EPYC).", "r²SCAN+SOC single point with band energies, 5 runs (10 atoms, 75 k-points): from 15 s (bands at 3 k-points) to 67 s (bands at 89 k-points) on 16 vCPUs (AMD EPYC), summing to 2.6 min.", "Gaussian-process model of a hybrid's correction to the bands, 3 runs: 1 to 2 s each on 4 vCPUs (AMD EPYC), summing to 5 s.", "HSE06+SOC single point with band energies, 2 runs (10 atoms, 16 k-points, light settings): 2.7 min (bands at 12 k-points) and 3.8 min (bands at 18 k-points) on 16 vCPUs (AMD EPYC).", "BoltzTraP2, band interpolation and Boltzmann transport (10 atoms, 18 bands, 136 irreducible k-points): 11 s on 4 vCPUs (AMD EPYC).", "BoltzTraP2, band interpolation and search for valleys (10 atoms, 18 bands, 136 irreducible k-points): 11 s on 4 vCPUs (AMD EPYC).", "Together these used 2.5 vCPU-hours."]}}